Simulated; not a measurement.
{"property": "formation energy and charge levels of a defect in a 2D semiconductor or insulator", "host": "monolayer SnSe₂ (1T)", "formula": "SnSe2", "defect": "C on a site of Se", "symbol": "C_Se", "series": ["Atoms on a site of Se, in monolayer SnSe₂, with what is put in changing", "Monolayers with C on the site of an anion, with the host changing"], "method": "Plane-wave PAW DFT in our DFT code, on a free-standing monolayer that repeats only in its plane, with no symmetry and no vibrations. r²SCAN+rVV10 made 93 rough relaxations in a cell of 36 sites at one k-point, from different sites, remade bonds, random moves and net spins, and from the lowest neutral shapes among 120 relaxations in the learned potential PET-MAD and in another. r²SCAN+rVV10 relaxed the lowest few at each charge in the main cell of 108 sites at Γ, and HSE06, which has no dispersion here, relaxed the lowest few of those, and each charge's shape at the next. r²SCAN+rVV10 also tried HSE06's lowest. rev-vdW-DF2 relaxed only r²SCAN+rVV10's lowest, or failing that HSE06's. Each of these three functionals has its own lattice, which is held. Forces were brought under 0.025 eV/Å. The charges from −2 to +2 were tried. The screened hybrid is a single point on HSE06's structure. It is r²SCAN with a share of exact exchange that follows the sheet's calculated screening, from 10% at short range to 100% at long range. Spin–orbit coupling is only in the values that name it, which are single points with any moment along the normal. Each listed charge's lowest state in the main cell was tested by our DFT code's search for lower electronic states. A charged cell is corrected to a lone defect by our own form of the dielectric-slab correction (after Komsa and others, Phys. Rev. X 4, 031044), with r²SCAN+rVV10's static polarisabilities and the far atoms' potentials.", "lab_check_and_known_error": "This kind missed its lab check for levels, sites and ionisation energies, and passed it for the type of doping. The levels were measured by tunnelling in Mo and W dichalcogenides on substrates, while these sheets are free, and are themselves uncertain by 0.1 to 0.35 eV. With spin–orbit shifts added, HSE06's one-electron levels missed 21 measured depths by 0.30 eV on average (14% of the gap, against a mark of 10%), mostly by being shallower, and ordered 87% of clearly different pairs rightly. Its charge transition levels missed 12 by 0.29 eV (15%), the screened hybrid's by 0.27 (14%), and both ordered only 55% rightly. HSE06 had the measured type of doping in 24 of 26 cases, and the site, shape or spin in 10 of 14, some of them measured on thicker crystals, and two hosts' ionisation energies missed by 3% on average. Before doubtful measurements were set aside those were 25 of 29, 10 of 15 and, for three hosts, 6%. No formation energy was checked against a measurement. In r²SCAN+rVV10, and mostly in Mo and W dichalcogenides, a cell about twice as large moved formation energies and levels by 0.02 eV on average (under 1% of the mean energy or gap), though a shallow carrier's can move by 0.2. In that functional VASP repeated 49 formation energies to 0.02 eV on average (0.7% of their mean size), and 99 levels to under 0.01 eV (0.3% of the gap). In 59 cases from across this kind, a search with three times the starts found an HSE06 state that was over 0.1 eV lower (4% of a typical gap) at 10 of 195 charges, by up to 0.85 eV, though at none in a Mo or W dichalcogenide.", "definitions": "A defect counts as named while its guests stay near their sites and no other atom leaves its own by most of a bond. Other defects of the same atoms, such as swaps, weren't searched in full. Charge transition levels are thermodynamic, between the lowest shapes and spins found at each charge, and include the weakly screened energy of charging a sheet in vacuum. Of the band gaps, only the screened hybrid's and G₀W₀'s have that energy too, so a level just beyond another method's edge (a negative depth) can be inside a free sheet's gap. The screened hybrid's depths can be a few tenths of an eV too large, as its gap is mostly wider than G₀W₀'s and lacks spin–orbit coupling. A substrate or a dielectric would narrow the gap, and make donors and acceptors shallower. A carrier spreads over the cell if its mean weight on the outer half of the atoms is over 60% of that on all. A charge that is only such a carrier isn't counted, and a method that doesn't hold a charge has no value for its levels. A defect that is positive at mid-gap acts as a donor, and one that is negative as an acceptor, while a neutral one may still be a deep trap. There two charges are given where a level lies within 0.1 eV, and a neutral defect's spread carrier counts as given up. The screening length is 2π times the in-plane polarisability. One-electron levels are Kohn–Sham eigenvalues above that method's valence band, aligned by the far atoms with no charge correction. They're among the ten bands on either side of the last filled one, less those that spread over the cell. Without spin or spin–orbit coupling each holds two electrons. HSE06's solid reservoirs have r²SCAN+rVV10's cells, which are scaled to its own minimum unless they hold layers, chains or molecules. In a limit that is rich in one of the host's elements, the monolayer sets the other's, and no further compound is considered. A method in which the monolayer is unstable against its elements has no such limits. Heights count from the bent sheet, and nearest atoms are in Å from the defect's middle, with z along the normal. Moments are Hirshfeld's. A small v is a vacancy.", "notes": ["In HSE06 and r²SCAN+rVV10 neutral C_Se is metastable, since the same atoms are lower as another defect, which is described at the end. No barrier between them was calculated, and no other neutral value is of that form.", "C_Se(+2) is counted, in r²SCAN+rVV10 and the runs that start from it, with another shape. There: One Se lies 0.68 Å beyond the sheet's outer plane of atoms, with 1 C at 1.97 Å and 1 Se at 2.35 Å. One C lies 1.88 Å inwards and 0.32 Å sideways from a site of Se, with 1 Se at 1.97 Å and 3 Sn at 2.21, 2.25 and 2.44 Å. A site of Se is empty, and around it Sn–Sn is 4.01 (×2) and 4.28 Å, against 3.82 Å in the perfect sheet. Those two sites are 3.85 Å apart. Of the host's atoms, these have drawn apart: Se–Sn from 2.71 to 3.85 Å. The sheet bends by 0.4 Å across the cell.", "At the charge +1 the atoms ended as another defect than HSE06's, or didn't settle, in rev-vdW-DF2, so those values are left out.", "In HSE06 the level to the charge -2 lies well inside the conduction band, and isn't listed."], "host_values": {"lattice_constants_Å": {"HSE06": [3.823], "r²SCAN+rVV10": [3.815], "rev-vdW-DF2": [3.848]}, "bonds_in_HSE06_Å": {"Sn–Se": [2.7]}, "band_gap_eV": {"HSE06": 1.52, "screened hybrid": 2.36, "r²SCAN+rVV10": 1.1, "rev-vdW-DF2": 0.71, "r²SCAN+rVV10 with spin–orbit coupling": 1.08, "G₀W₀ from r²SCAN, on HSE06's structure": 2.19}, "valence_band_from_the_vacuum_eV": {"HSE06": -6.58, "screened hybrid": -7.05, "r²SCAN+rVV10": -6.34, "rev-vdW-DF2": -6.17, "r²SCAN+rVV10 with spin–orbit coupling": -6.29}, "static_screening_length_in_r²SCAN+rVV10_Å": 57.8, "carriers_trapped_by_the_perfect_sheet": {"about": "In the same cells and methods, the sheet with no defect was searched for a pair of holes or of electrons that traps itself, from joined atoms and broken bonds, and in HSE06 for a single carrier, from a few distortions. A positive depth means that they are lower trapped than in the band, and a negative one that the state is metastable. No barrier to trapping was calculated, and none of this was checked against a measurement.", "states": [{"carriers": "two holes", "structure_in_HSE06": "Of the host's atoms, these have drawn together: Se–Se from 3.82 to 2.39 Å. Of the host's atoms, these have drawn apart: Se–Sn from 2.70 to 3.85 Å (×2). The sheet bends by 0.2 Å across the cell.", "transition": "(+2/0)", "above_the_valence_band_eV": {"HSE06": -0.08, "screened hybrid": 0.24, "r²SCAN+rVV10": -0.44}}]}, "formation_energy_eV_per_formula_unit": {"HSE06": -1.22, "r²SCAN+rVV10": -1.11, "rev-vdW-DF2": -0.81}}, "formation_energy_when_neutral_eV": {"caution": "Some of these results are doubtful; see the notes after them.", "from graphite and solid Se (P3_121)": {"HSE06": 4.6, "r²SCAN+rVV10": 4.58, "rev-vdW-DF2": 3.88}, "on the two limits": "They are lower bounds, since a guest's own compounds with the host's elements may form first, which can raise them by several eV.", "Sn-rich, with C from graphite": {"HSE06": 4.0, "r²SCAN+rVV10": 4.02, "rev-vdW-DF2": 3.47}, "Se-rich, with C from graphite": {"HSE06": 4.6, "r²SCAN+rVV10": 4.58, "rev-vdW-DF2": 3.88}, "notes_on_the_results": {"caution": ["The defect overlaps its images, so this value depends on the cell's size. In r²SCAN+rVV10 it moves by +0.17 eV from Γ to the zone's boundary. At the charge 0 the same atoms were 0.3 eV lower as another defect, in HSE06, which isn't counted."]}}, "charge_with_the_Fermi_level_at_mid_gap": {"HSE06": "+1", "screened hybrid": "+1", "r²SCAN+rVV10": "+1 or 0"}, "charges_stable_within_the_gap": {"HSE06": [2, 1, 0], "screened hybrid": [2, 1, 0, -1]}, "charge_transition_levels": [{"transition": "(+2/+1)", "caution": "Some of these results are doubtful; see the notes after them.", "from_the_vacuum_eV": {"HSE06": -6.15, "screened hybrid": -6.39, "r²SCAN+rVV10": -6.44, "r²SCAN+rVV10 with spin–orbit coupling": -6.43}, "above_the_valence_band_eV": {"HSE06": 0.42, "screened hybrid": 0.66, "r²SCAN+rVV10": -0.1, "r²SCAN+rVV10 with spin–orbit coupling": -0.13}, "below_the_conduction_band_eV": {"HSE06": 1.1, "screened hybrid": 1.71, "r²SCAN+rVV10": 1.21, "r²SCAN+rVV10 with spin–orbit coupling": 1.21}, "notes_on_the_results": {"caution": ["At the charge +2, r²SCAN+rVV10 has another shape or spin than HSE06, and rev-vdW-DF2 starts from that. At the charge +2 the same atoms were 0.4 eV lower as another defect, in r²SCAN+rVV10's rough search, which isn't counted. At the charge +1 the same atoms were 0.4 eV lower as another defect, in r²SCAN+rVV10's rough search, which isn't counted."]}}, {"transition": "(+1/0)", "caution": "Some of these results are doubtful; see the notes after them.", "from_the_vacuum_eV": {"HSE06": -5.61, "screened hybrid": -5.62, "r²SCAN+rVV10": -5.72, "r²SCAN+rVV10 with spin–orbit coupling": -5.7}, "above_the_valence_band_eV": {"HSE06": 0.97, "screened hybrid": 1.42, "r²SCAN+rVV10": 0.62, "r²SCAN+rVV10 with spin–orbit coupling": 0.59}, "below_the_conduction_band_eV": {"HSE06": 0.56, "screened hybrid": 0.94, "r²SCAN+rVV10": 0.48, "r²SCAN+rVV10 with spin–orbit coupling": 0.49}, "notes_on_the_results": {"caution": ["At the charge +1 the same atoms were 0.4 eV lower as another defect, in r²SCAN+rVV10's rough search, which isn't counted. At the charge 0 the same atoms were 0.3 eV lower as another defect, in HSE06, which isn't counted."]}}, {"transition": "(0/-1)", "caution": "Some of these results are doubtful; see the notes after them.", "from_the_vacuum_eV": {"HSE06": -5.01, "screened hybrid": -5.27, "r²SCAN+rVV10": -5.16, "rev-vdW-DF2": -4.59, "r²SCAN+rVV10 with spin–orbit coupling": -5.17}, "above_the_valence_band_eV": {"HSE06": 1.57, "screened hybrid": 1.78, "r²SCAN+rVV10": 1.17, "rev-vdW-DF2": 1.59, "r²SCAN+rVV10 with spin–orbit coupling": 1.13}, "below_the_conduction_band_eV": {"HSE06": -0.05, "screened hybrid": 0.58, "r²SCAN+rVV10": -0.07, "rev-vdW-DF2": -0.87, "r²SCAN+rVV10 with spin–orbit coupling": -0.05}, "notes_on_the_results": {"caution": ["The defect overlaps its images, so this value depends on the cell's size. In r²SCAN+rVV10 it moves by -0.15 eV from Γ to the zone's boundary. At the charge 0 the same atoms were 0.3 eV lower as another defect, in HSE06, which isn't counted."]}}], "agreement_of_the_methods": "HSE06, r²SCAN+rVV10 and rev-vdW-DF2 agree on the sign of the formation energy from the elements, and span 0.72 eV, or 16% of the largest. HSE06, screened hybrid and r²SCAN+rVV10 agree on its charge at mid-gap, though a level lies close to there. From the vacuum, the 3 functionals' (+2/+1) levels span 0.29 eV, or 19% of HSE06's gap. From the vacuum, the 3 functionals' (+1/0) levels span 0.11 eV, or 7% of HSE06's gap. From the vacuum, the 4 functionals' (0/-1) levels span 0.68 eV, or 45% of HSE06's gap.", "states": [{"charge": 2, "method": "HSE06", "net_spin_μB": 0, "structure": "One C lies 0.06 Å from the sheet's middle plane, in a hollow, with 2 Se at 1.97 Å and 2 Sn at 2.14 and 2.31 Å. A site of Se is empty, and around it Sn–Sn is 3.89, 4.12 and 4.32 Å, against 3.82 Å in the perfect sheet. Of the host's atoms, these have drawn apart: Se–Sn from 2.70 to 3.16 Å. The sheet bends by 0.3 Å across the cell.", "Bader_charges_e": ["C -0.97"], "one_electron_levels_in_the_gap_eV": {"HSE06": ["0.12: filled, 84% on Se, 11% on Sn, 5% on C"], "r²SCAN+rVV10 with spin–orbit coupling": ["0.02 (×2): filled"]}, "charge_correction_eV": 2.2, "nearest_atoms": ["C -0.88 -0.25 -0.08", "Se -2.39 -0.08 1.17", "Se -1.43 -1.07 -1.78", "Sn -0.78 1.81 -0.65", "Sn 0.65 -1.94 0.28", "Sn -3.16 -2.28 -0.17", "Sn 3.10 1.55 -0.43", "Se -1.26 -3.25 1.60", "Se 2.53 -0.76 -1.40", "Se 2.68 -2.89 1.73", "Se -0.90 3.52 1.25", "Se 2.75 3.49 1.28", "Se 4.66 0.42 1.47", "Se -2.91 2.47 -1.91", "Se 1.15 2.68 -2.04"], "next_states_found": [{"higher_by_eV": {"HSE06": 0.07}, "net_spin_μB": 0, "structure": "One Se lies 0.68 Å beyond the sheet's outer plane of atoms, with 1 C at 1.97 Å and 1 Se at 2.33 Å. One C lies 1.87 Å inwards and 0.31 Å sideways from a site of Se, with 1 Se at 1.97 Å and 3 Sn at 2.20, 2.25 and 2.43 Å. A site of Se is empty, and around it Sn–Sn is 4.00, 4.04 and 4.32 Å, against 3.82 Å in the perfect sheet. Those two sites are 3.82 Å apart. Of the host's atoms, these have drawn apart: Se–Sn from 2.70 to 3.84 Å. The sheet bends by 0.4 Å across the cell."}]}, {"charge": 1, "method": "HSE06", "net_spin_μB": 1, "structure": "One C lies 2.18 Å inwards and 1.34 Å sideways from a site of Se, with 1 Se at 1.85 Å and 2 Sn at 2.15 Å. From it, that site's other neighbours are 1 Sn at 3.87 Å. Of the host's atoms, these have drawn apart: Se–Sn from 2.70 to 3.22 Å (×2). The sheet bends by 0.2 Å across the cell.", "largest_moments_μB": ["C 0.54", "Sn 0.07", "Se 0.06", "Se 0.06"], "Bader_charges_e": ["C -0.97"], "one_electron_levels_in_the_gap_eV": {"HSE06": ["0.16: up, filled, 82% on Se, 12% on Sn, 6% on C", "0.28: up, filled, 59% on Se, 27% on C, 15% on Sn", "0.21: down, filled, 81% on Se, 12% on Sn, 7% on C"], "r²SCAN+rVV10 with spin–orbit coupling": ["0.13: filled", "0.17: filled", "0.25: filled"]}, "charge_correction_eV": 0.56, "nearest_atoms": ["C -0.58 -0.34 -0.75", "Se -1.73 -1.00 -2.04", "Sn 0.62 -1.99 -0.08", "Sn -1.41 1.53 -0.08", "Sn 2.76 1.60 -0.50", "Sn -3.38 -1.95 -0.10", "Se 2.57 -0.74 -1.69", "Se 0.64 2.60 -1.70", "Se -3.27 0.27 1.45", "Se -1.40 -2.97 1.45", "Se 2.48 -2.84 1.52", "Se -1.22 3.57 1.52", "Se 2.56 3.54 1.35", "Se 4.35 0.44 1.35", "Se 0.55 -4.04 -1.65", "Se -3.22 2.50 -1.65"], "next_states_found": [{"higher_by_eV": {"HSE06": 0.15}, "net_spin_μB": 1, "structure": "One C lies in the sheet's middle plane, in a hollow, with 2 Se at 1.96 Å and 2 Sn at 2.14 and 2.30 Å. A site of Se is empty, and around it Sn–Sn is 3.89, 4.14 and 4.30 Å, against 3.82 Å in the perfect sheet. Of the host's atoms, these have drawn apart: Se–Sn from 2.70 to 3.15 Å and Se–Sn from 2.70 to 3.17 Å. The sheet bends by 0.3 Å across the cell."}, {"higher_by_eV": {"HSE06": 0.34}, "net_spin_μB": 1, "structure": "One Se lies 0.68 Å beyond the sheet's outer plane of atoms, with 1 C at 1.96 Å and 1 Se at 2.34 Å. One C lies 1.87 Å inwards and 0.31 Å sideways from a site of Se, with 1 Se at 1.96 Å and 3 Sn at 2.20, 2.25 and 2.43 Å. A site of Se is empty, and around it Sn–Sn is 3.99, 4.03 and 4.30 Å, against 3.82 Å in the perfect sheet. Those two sites are 3.82 Å apart. Of the host's atoms, these have drawn apart: Se–Sn from 2.70 to 3.84 Å. The sheet bends by 0.4 Å across the cell."}]}, {"charge": 0, "method": "HSE06", "net_spin_μB": 0, "structure": "One C lies 2.40 Å inwards and 1.16 Å sideways from a site of Se, with 1 Se at 1.85 Å and 2 Sn at 2.17 Å. From it, that site's other neighbours are 1 Sn at 3.69 Å. Of the host's atoms, these have drawn apart: Se–Sn from 2.70 to 3.17 Å (×2). The sheet bends by 0.2 Å across the cell.", "Bader_charges_e": ["C -0.99"], "one_electron_levels_in_the_gap_eV": {"HSE06": ["0.36: filled, 79% on Se, 14% on Sn, 7% on C", "0.70: filled, 49% on Se, 29% on C, 23% on Sn"], "r²SCAN+rVV10 with spin–orbit coupling": ["0.30 (×2): filled", "0.55 (×2): filled"]}, "nearest_atoms": ["C -0.50 -0.29 -0.98", "Se -1.83 -1.05 -2.02", "Sn 0.51 -1.98 -0.08", "Sn -1.46 1.43 -0.09", "Se 2.51 -0.79 -1.72", "Se 0.58 2.57 -1.72", "Sn 2.67 1.54 -0.51", "Sn -3.44 -1.99 -0.11", "Se 2.40 -2.90 1.50", "Se -1.31 3.53 1.49", "Se 2.49 3.49 1.35", "Se 4.27 0.41 1.35", "Se -1.46 -3.03 1.46", "Se -3.35 0.26 1.46", "Se 0.47 -4.07 -1.64", "Se -3.29 2.44 -1.65"], "next_states_found": [{"higher_by_eV": {"HSE06": 0.12}, "net_spin_μB": 0, "structure": "One C lies 1.61 Å inwards and 0.47 Å sideways from a site of Se, with 1 Se at 2.03 Å and 3 Sn at 2.20 (×2) and 2.37 Å. The sheet bends by 0.2 Å across the cell."}, {"higher_by_eV": {"HSE06": 0.87}, "net_spin_μB": 2, "structure": "One C lies 0.89 Å inwards and 0.08 Å sideways from a site of Se, with 3 Sn at 2.18, 2.29 and 2.31 Å."}]}, {"charge": -1, "method": "HSE06", "net_spin_μB": 1, "structure": "One C lies 0.85 Å inwards from a site of Se, with 3 Sn at 2.19 Å.", "largest_moments_μB": ["C 0.74"], "Bader_charges_e": ["C -1.06"], "one_electron_levels_in_the_gap_eV": {"HSE06": ["0.19 (×2): down, filled, 77% on Se, 14% on C, 10% on Sn"], "r²SCAN+rVV10 with spin–orbit coupling": ["0.09 (×3): filled", "0.15: filled", "0.19: filled"]}, "charge_correction_eV": 0.56, "nearest_atoms": ["C 0.00 0.00 0.61", "Sn -1.79 1.03 -0.13", "Sn 1.79 1.03 -0.13", "Sn 0.00 -2.07 -0.13", "Se 2.02 -1.17 -1.78", "Se 0.00 2.33 -1.78", "Se -2.02 -1.17 -1.78", "Se -1.90 -3.25 1.48", "Se -1.86 3.27 1.48", "Se 1.90 -3.25 1.48", "Se 3.76 -0.02 1.48", "Se 1.86 3.27 1.48", "Se -3.76 -0.02 1.48"]}], "lowest_neutral_shapes_of_the_search": [{"method": "r²SCAN+rVV10, roughly, in the small cell", "above_the_lowest_eV": 0.0, "net_spin_μB": 0, "structure": "One C lies 1.60 Å inwards and 0.46 Å sideways from a site of Se, with 1 Se at 2.05 Å and 3 Sn at 2.19 (×2) and 2.38 Å. The sheet bends by 0.1 Å across the cell."}, {"method": "r²SCAN+rVV10, roughly, in the small cell", "above_the_lowest_eV": 0.4, "net_spin_μB": 2, "structure": "One C lies 0.87 Å inwards and 0.06 Å sideways from a site of Se, with 3 Sn at 2.19 and 2.27 (×2) Å."}, {"method": "r²SCAN+rVV10, roughly, in the small cell", "above_the_lowest_eV": 0.58, "net_spin_μB": 0, "structure": "One C lies 0.21 Å from the sheet's middle plane, in a hollow, with 2 Se at 1.95 and 2.01 Å and 2 Sn at 2.12 and 2.40 Å. A site of Se is empty, and around it Sn–Sn is 3.89, 4.12 and 4.22 Å, against 3.82 Å in the perfect sheet. The sheet bends by 0.2 Å across the cell."}], "the_same_neutral_atoms_as_another_defect": {"lower_by_eV": {"HSE06": 0.27, "r²SCAN+rVV10": 0.07}, "method": "HSE06", "net_spin_μB": 0, "structure": "One Sn lies 0.87 Å along the normal and 1.01 Å sideways from a site of Sn, with 1 C at 2.22 Å and 2 Se at 2.66 and 2.76 Å. From it, that site's other neighbours are 3 Se at 3.18, 3.36 and 3.65 Å. One C lies 0.24 Å along the normal and 0.98 Å sideways from a site of Sn, with 3 Se at 1.96 and 1.98 (×2) Å and 1 Sn at 2.22 Å. A site of Se is empty, and around it Sn–Sn is 4.15 Å, against 3.82 Å in the perfect sheet. Around a taken site of Sn, Se–Se has closed from 3.82 to 3.13 Å and Se–Se has closed from 3.83 to 3.29 Å (×2). Those two sites are 2.71 Å apart. The sheet bends by 0.2 Å across the cell."}, "run_times": ["r²SCAN+rVV10 single point in our DFT code (36 atoms): 18 s on 4 vCPUs (AMD EPYC).", "r²SCAN+rVV10 rough relaxations of the search, up to eight in turn, in our DFT code, 19 runs (36 atoms): 51 to 1,571 s each on 4 vCPUs (AMD EPYC, Intel Xeon).", "relaxations with a learned potential, and not DFT (36 atoms): 18 s on one shared H100.", "relaxations with the learned potential PET-MAD, and not DFT (36 atoms): 116 s on 16 vCPUs (AMD EPYC).", "r²SCAN+rVV10 single point in our DFT code, 6 runs (108 atoms): 44 to 153 s each on 16 vCPUs (AMD EPYC, Intel Xeon).", "r²SCAN+rVV10 relaxation in our DFT code, 12 runs (108 atoms): 87 to 511 s each on 16 vCPUs (AMD EPYC, Intel Xeon).", "HSE06 single point in our DFT code (108 atoms): 14 s on one H200.", "HSE06 relaxation in our DFT code, 6 runs (108 atoms): 434 to 1,087 s each on 16 vCPUs (AMD EPYC, Intel Xeon).", "HSE06 relaxation in our DFT code, 13 runs (108 atoms): 12 to 21 s each on one H200.", "r²SCAN+rVV10 search for a lower electronic state in our DFT code, 5 runs (108 atoms): 257 to 543 s each on 16 vCPUs (Intel Xeon).", "HSE06 search for a lower electronic state in our DFT code, 4 runs (108 atoms): 32 to 42 s each on one H200.", "HSE06 search for a lower electronic state in our DFT code, in which at least one calculation stopped for want of memory, 2 runs (108 atoms): 1,173 to 1,399 s each on 16 vCPUs (AMD EPYC).", "HSE06 search for a lower electronic state in our DFT code, 2 runs (108 atoms): 767 to 1,535 s each on 60 vCPUs (Intel Xeon).", "screened hybrid single point in our DFT code (108 atoms): 36 s on one H200.", "screened hybrid single point with a search for a lower electronic state in our DFT code, 3 runs (108 atoms): 48 to 108 s each on one H200.", "rev-vdW-DF2 single point in our DFT code (108 atoms): 47 s on 16 vCPUs (AMD EPYC).", "rev-vdW-DF2 relaxation with a search for a lower electronic state in our DFT code, 5 runs (108 atoms): 83 to 473 s each on 16 vCPUs (AMD EPYC, Intel Xeon).", "r²SCAN+rVV10 spin–orbit single point in our DFT code (108 atoms): 14 s on one H200.", "r²SCAN+rVV10 spin–orbit single point with a search for a lower electronic state in our DFT code (108 atoms): 226 s on 32 vCPUs (Intel Xeon).", "r²SCAN+rVV10 spin–orbit single point with a search for a lower electronic state in our DFT code, 3 runs (108 atoms): 13 to 31 s each on one H200.", "HSE06 search for a lower electronic state in our DFT code (108 atoms): 3,116 s on 16 vCPUs (Intel Xeon).", "screened hybrid single point with a search for a lower electronic state in our DFT code, 2 runs (108 atoms): 2,063 to 2,450 s each on 32 vCPUs (AMD EPYC, Intel Xeon)."]}